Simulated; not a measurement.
{"material": "amorphous Zr₀.₈Ga₀.₂O₁.₉ on 4H-SiC", "family": "amorphous insulators on GaN and silicon carbide", "design": {"channel": "4H-SiC", "host": "Zr", "guest": "Ga", "share": 0.2, "nitrogen": 0}, "what": "one periodic stack of amorphous Zr₀.₈Ga₀.₂O₁.₉ and 4H-SiC(0001), with two interfaces", "formula": "Ga6Zr24C120H24O69Si120", "method": "Quenched from the melt with the learned potential PET-MAD, and partly relaxed in r²SCAN with the channel's inner planes held. The barriers use this stack's line-up, HSE06 edges for the channel, and dielectric-dependent PBE0 edges for the vibrating glass. The channel is two mirrored halves, whose backs are capped with hydrogen and face each other across a gap.", "check_against_measurements": {"summary": "Barriers for holes were compared with 18 photoemission values from three groups, mostly of simple oxides on GaN. A change of insulator within one group's values was 0.63 eV off, against 1.03 eV for predicting no change, but among the metal oxides alone it was hardly better than predicting no change. Barriers for electrons failed the same check (1.6 eV off, no better than no change), and oxynitrides, the interface's own dipole and the other properties are unchecked.", "properties": {"barrier for holes": {"bar": "missed, with an error in a change of 0.63 eV, where 0.5 was allowed and predicting no change gives 1.03", "least_change_taken_as_resolved": "0.65 eV"}}, "failed": {"barrier for electrons": "an error in a change of 1.63 eV, against a bar of 0.50 and 1.60 for predicting no change"}}, "known_limit": "Against 12 measured cases on GaN and SiC, ten of this method's conduction edges were within about 0.8 eV, as often high as low. MgO's was about 3 eV too low, and that of an oxide of Al and Ti 1.5 eV too high. So a change in the barrier for electrons between insulators was no better than predicting none.", "caveats": ["By our own rule, a cell is partly crystallised if its cations' strongest Bragg peak is over half a perfect crystal's. Glassy ones have 0.15 to 0.4 of it, and some lie between.", "The hybrid's gaps of these glasses can miss those of real films by about 2 eV either way. Silica's is 9.9 eV against a measured 8.9 (Afanas'ev and Stesmans, 2000), and MgO's barriers on GaN are 2.3 eV for holes and 0.1 for electrons, against a measured 1.2 and 2.8 (Supardan and colleagues, 2019)."], "quench_ps": 13.8, "partly_crystallised": false, "strongest_bragg_peak_of_the_cations": 0.316, "barriers_ev": {"electrons": 0.23, "holes": 2.166}, "r2scan_gap_at_one_k_point_ev": 2.527, "largest_force_left_ev_angstrom": 0.118, "structure_from_learned_potential": {"lattice_angstrom": [[9.228, 5.328, 0.0], [-9.228, 5.328, 0.0], [0.0, 0.0, 43.286]], "sites_fractional": [["Si", 0.9964, 0.498, 0.6323], ["Si", 0.1636, 0.8345, 0.6321], ["Si", 0.9966, 0.9993, 0.6332], ["Si", 0.1598, 0.3287, 0.6357], ["Si", 0.3302, 0.6722, 0.6349], ["Si", 0.3285, 0.1647, 0.6318], ["Si", 0.4976, 0.5018, 0.6341], ["Si", 0.6586, 0.8358, 0.636], ["Si", 0.4966, 0.0036, 0.6322], ["Si", 0.6639, 0.3342, 0.6313], ["Si", 0.8348, 0.6707, 0.6321], ["Si", 0.8295, 0.1666, 0.6331], ["C", 0.1629, 0.6661, 0.6187], ["C", 0.3304, 0.0004, 0.6179], ["C", 0.1634, 0.167, 0.6188], ["C", 0.3284, 0.5004, 0.6215], ["C", 0.4961, 0.8357, 0.6188], ["C", 0.4962, 0.3336, 0.6184], ["C", 0.6647, 0.6702, 0.6199], ["C", 0.8285, 0.9987, 0.6199], ["C", 0.6643, 0.168, 0.6183], ["C", 0.8312, 0.5007, 0.6182], ["C", 0.9985, 0.8353, 0.6179], ["C", 0.9978, 0.3323, 0.6188], ["Si", 0.1663, 0.6664, 0.5751], ["Si", 0.3328, 0.9998, 0.5745], ["Si", 0.166, 0.1671, 0.5751], ["Si", 0.3321, 0.5, 0.5762], ["Si", 0.4994, 0.8335, 0.5753], ["Si", 0.4992, 0.3335, 0.5748], ["Si", 0.6662, 0.6679, 0.5756], ["Si", 0.832, 0.9992, 0.5756], ["Si", 0.6664, 0.1667, 0.5747], ["Si", 0.8331, 0.5001, 0.5746], ["Si", 0.9996, 0.8337, 0.5746], ["Si", 0.0001, 0.3331, 0.5752], ["C", 0.1667, 0.5, 0.5605], ["C", 0.3333, 0.8333, 0.5605], ["C", 0.1667, 1.0, 0.5605], ["C", 0.3333, 0.3333, 0.5605], ["C", 0.5, 0.6667, 0.5605], ["C", 0.5, 0.1667, 0.5605], ["C", 0.6667, 0.5, 0.5605], ["C", 0.8333, 0.8333, 0.5605], ["C", 0.6667, 1.0, 0.5605], ["C", 0.8333, 0.3333, 0.5605], ["C", 0.0, 0.6667, 0.5605], ["C", 0.0, 0.1667, 0.5605], ["Si", 0.1667, 0.5, 0.5168], ["Si", 0.3333, 0.8333, 0.5168], ["Si", 0.1667, 1.0, 0.5168], ["Si", 0.3333, 0.3333, 0.5168], ["Si", 0.5, 0.6667, 0.5168], ["Si", 0.5, 0.1667, 0.5168], ["Si", 0.6667, 0.5, 0.5168], ["Si", 0.8333, 0.8333, 0.5168], ["Si", 0.6667, 1.0, 0.5168], ["Si", 0.8333, 0.3333, 0.5168], ["Si", 0.0, 0.6667, 0.5168], ["Si", 0.0, 0.1667, 0.5168], ["C", 0.1667, 0.6667, 0.5022], ["C", 0.3333, 0.0, 0.5022], ["C", 0.1667, 0.1667, 0.5022], ["C", 0.3333, 0.5, 0.5022], ["C", 0.5, 0.8333, 0.5022], ["C", 0.5, 0.3333, 0.5022], ["C", 0.6667, 0.6667, 0.5022], ["C", 0.8333, 0.0, 0.5022], ["C", 0.6667, 0.1667, 0.5022], ["C", 0.8333, 0.5, 0.5022], ["C", 0.0, 0.8333, 0.5022], ["C", 0.0, 0.3333, 0.5022], ["Si", 0.1667, 0.6667, 0.4586], ["Si", 0.3333, 0.0, 0.4586], ["Si", 0.1667, 0.1667, 0.4586], ["Si", 0.3333, 0.5, 0.4586], ["Si", 0.5, 0.8333, 0.4586], ["Si", 0.5, 0.3333, 0.4586], ["Si", 0.6667, 0.6667, 0.4586], ["Si", 0.8333, 0.0, 0.4586], ["Si", 0.6667, 0.1667, 0.4586], ["Si", 0.8333, 0.5, 0.4586], ["Si", 0.0, 0.8333, 0.4586], ["Si", 0.0, 0.3333, 0.4586], ["C", 1.0, 0.5, 0.4442], ["C", 0.1667, 0.8333, 0.4442], ["C", 0.0, 0.0, 0.4442], ["C", 0.1667, 0.3333, 0.4442], ["C", 0.3333, 0.6667, 0.4442], ["C", 0.3333, 0.1667, 0.4442], ["C", 0.5, 0.5, 0.4442], ["C", 0.6667, 0.8333, 0.4442], ["C", 0.5, 1.0, 0.4442], ["C", 0.6667, 0.3333, 0.4442], ["C", 0.8333, 0.6667, 0.4442], ["C", 0.8333, 0.1667, 0.4442], ["Si", 1.0, 0.5, 0.4004], ["Si", 0.1667, 0.8333, 0.4004], ["Si", 0.0, 0.0, 0.4004], ["Si", 0.1667, 0.3333, 0.4004], ["Si", 0.3333, 0.6667, 0.4004], ["Si", 0.3333, 0.1667, 0.4004], ["Si", 0.5, 0.5, 0.4004], ["Si", 0.6667, 0.8333, 0.4004], ["Si", 0.5, 1.0, 0.4004], ["Si", 0.6667, 0.3333, 0.4004], ["Si", 0.8333, 0.6667, 0.4004], ["Si", 0.8333, 0.1667, 0.4004], ["C", 0.1667, 0.6667, 0.3859], ["C", 0.3333, 0.0, 0.3859], ["C", 0.1667, 0.1667, 0.3859], ["C", 0.3333, 0.5, 0.3859], ["C", 0.5, 0.8333, 0.3859], ["C", 0.5, 0.3333, 0.3859], ["C", 0.6667, 0.6667, 0.3859], ["C", 0.8333, 0.0, 0.3859], ["C", 0.6667, 0.1667, 0.3859], ["C", 0.8333, 0.5, 0.3859], ["C", 0.0, 0.8333, 0.3859], ["C", 0.0, 0.3333, 0.3859], ["H", 0.1667, 0.6667, 0.3611], ["H", 0.3333, 0.0, 0.3611], ["H", 0.1667, 0.1667, 0.3611], ["H", 0.3333, 0.5, 0.3611], ["H", 0.5, 0.8333, 0.3611], ["H", 0.5, 0.3333, 0.3611], ["H", 0.6667, 0.6667, 0.3611], ["H", 0.8333, 0.0, 0.3611], ["H", 0.6667, 0.1667, 0.3611], ["H", 0.8333, 0.5, 0.3611], ["H", 0.0, 0.8333, 0.3611], ["H", 0.0, 0.3333, 0.3611], ["Si", 0.0013, 0.5023, 0.0001], ["Si", 0.1693, 0.8372, 0.9984], ["Si", 0.0008, 0.0052, 0.9992], ["Si", 0.1697, 0.3387, 0.0014], ["Si", 0.3341, 0.6733, 0.9993], ["Si", 0.3337, 0.1696, 0.9985], ["Si", 0.5034, 0.5066, 0.0004], ["Si", 0.6668, 0.8383, 1.0], ["Si", 0.501, 0.0042, 0.9973], ["Si", 0.6684, 0.3372, 0.9999], ["Si", 0.8351, 0.6699, 0.0008], ["Si", 0.8328, 0.1707, 0.0009], ["C", 0.1678, 0.6706, 0.0144], ["C", 0.3354, 0.0038, 0.0132], ["C", 0.1686, 0.1706, 0.0144], ["C", 0.3355, 0.5063, 0.0142], ["C", 0.5, 0.8383, 0.0137], ["C", 0.5002, 0.337, 0.0137], ["C", 0.6682, 0.6716, 0.0151], ["C", 0.8339, 0.0037, 0.0145], ["C", 0.6655, 0.1681, 0.0142], ["C", 0.8348, 0.5026, 0.0147], ["C", 0.0031, 0.8388, 0.0135], ["C", 0.0011, 0.3356, 0.015], ["Si", 0.167, 0.6676, 0.0579], ["Si", 0.3339, 0.0006, 0.0573], ["Si", 0.167, 0.167, 0.058], ["Si", 0.3337, 0.5014, 0.0581], ["Si", 0.4997, 0.8345, 0.0576], ["Si", 0.4999, 0.3338, 0.0577], ["Si", 0.6668, 0.6675, 0.0583], ["Si", 0.8334, 0.0004, 0.058], ["Si", 0.6659, 0.1663, 0.0579], ["Si", 0.8336, 0.5003, 0.0581], ["Si", 0.001, 0.8345, 0.0576], ["Si", 0.0, 0.3336, 0.0584], ["C", 0.1667, 0.5, 0.0726], ["C", 0.3333, 0.8333, 0.0726], ["C", 0.1667, 1.0, 0.0726], ["C", 0.3333, 0.3333, 0.0726], ["C", 0.5, 0.6667, 0.0726], ["C", 0.5, 0.1667, 0.0726], ["C", 0.6667, 0.5, 0.0726], ["C", 0.8333, 0.8333, 0.0726], ["C", 0.6667, 1.0, 0.0726], ["C", 0.8333, 0.3333, 0.0726], ["C", 0.0, 0.6667, 0.0726], ["C", 0.0, 0.1667, 0.0726], ["Si", 0.1667, 0.5, 0.1163], ["Si", 0.3333, 0.8333, 0.1163], ["Si", 0.1667, 1.0, 0.1163], ["Si", 0.3333, 0.3333, 0.1163], ["Si", 0.5, 0.6667, 0.1163], ["Si", 0.5, 0.1667, 0.1163], ["Si", 0.6667, 0.5, 0.1163], ["Si", 0.8333, 0.8333, 0.1163], ["Si", 0.6667, 1.0, 0.1163], ["Si", 0.8333, 0.3333, 0.1163], ["Si", 0.0, 0.6667, 0.1163], ["Si", 0.0, 0.1667, 0.1163], ["C", 0.1667, 0.6667, 0.1309], ["C", 0.3333, 0.0, 0.1309], ["C", 0.1667, 0.1667, 0.1309], ["C", 0.3333, 0.5, 0.1309], ["C", 0.5, 0.8333, 0.1309], ["C", 0.5, 0.3333, 0.1309], ["C", 0.6667, 0.6667, 0.1309], ["C", 0.8333, 0.0, 0.1309], ["C", 0.6667, 0.1667, 0.1309], ["C", 0.8333, 0.5, 0.1309], ["C", 0.0, 0.8333, 0.1309], ["C", 0.0, 0.3333, 0.1309], ["Si", 0.1667, 0.6667, 0.1745], ["Si", 0.3333, 0.0, 0.1745], ["Si", 0.1667, 0.1667, 0.1745], ["Si", 0.3333, 0.5, 0.1745], ["Si", 0.5, 0.8333, 0.1745], ["Si", 0.5, 0.3333, 0.1745], ["Si", 0.6667, 0.6667, 0.1745], ["Si", 0.8333, 0.0, 0.1745], ["Si", 0.6667, 0.1667, 0.1745], ["Si", 0.8333, 0.5, 0.1745], ["Si", 0.0, 0.8333, 0.1745], ["Si", 0.0, 0.3333, 0.1745], ["C", 1.0, 0.5, 0.1889], ["C", 0.1667, 0.8333, 0.1889], ["C", 0.0, 0.0, 0.1889], ["C", 0.1667, 0.3333, 0.1889], ["C", 0.3333, 0.6667, 0.1889], ["C", 0.3333, 0.1667, 0.1889], ["C", 0.5, 0.5, 0.1889], ["C", 0.6667, 0.8333, 0.1889], ["C", 0.5, 1.0, 0.1889], ["C", 0.6667, 0.3333, 0.1889], ["C", 0.8333, 0.6667, 0.1889], ["C", 0.8333, 0.1667, 0.1889], ["Si", 1.0, 0.5, 0.2327], ["Si", 0.1667, 0.8333, 0.2327], ["Si", 0.0, 0.0, 0.2327], ["Si", 0.1667, 0.3333, 0.2327], ["Si", 0.3333, 0.6667, 0.2327], ["Si", 0.3333, 0.1667, 0.2327], ["Si", 0.5, 0.5, 0.2327], ["Si", 0.6667, 0.8333, 0.2327], ["Si", 0.5, 1.0, 0.2327], ["Si", 0.6667, 0.3333, 0.2327], ["Si", 0.8333, 0.6667, 0.2327], ["Si", 0.8333, 0.1667, 0.2327], ["C", 0.1667, 0.6667, 0.2472], ["C", 0.3333, 0.0, 0.2472], ["C", 0.1667, 0.1667, 0.2472], ["C", 0.3333, 0.5, 0.2472], ["C", 0.5, 0.8333, 0.2472], ["C", 0.5, 0.3333, 0.2472], ["C", 0.6667, 0.6667, 0.2472], ["C", 0.8333, 0.0, 0.2472], ["C", 0.6667, 0.1667, 0.2472], ["C", 0.8333, 0.5, 0.2472], ["C", 0.0, 0.8333, 0.2472], ["C", 0.0, 0.3333, 0.2472], ["H", 0.1667, 0.6667, 0.272], ["H", 0.3333, 0.0, 0.272], ["H", 0.1667, 0.1667, 0.272], ["H", 0.3333, 0.5, 0.272], ["H", 0.5, 0.8333, 0.272], ["H", 0.5, 0.3333, 0.272], ["H", 0.6667, 0.6667, 0.272], ["H", 0.8333, 0.0, 0.272], ["H", 0.6667, 0.1667, 0.272], ["H", 0.8333, 0.5, 0.272], ["H", 0.0, 0.8333, 0.272], ["H", 0.0, 0.3333, 0.272], ["Zr", 0.6991, 0.7013, 0.9351], ["Zr", 0.4868, 0.866, 0.701], ["O", 0.0482, 0.2022, 0.7318], ["O", 0.901, 0.7306, 0.7861], ["O", 0.3654, 0.9439, 0.8961], ["O", 0.6087, 0.9058, 0.7453], ["O", 0.8456, 0.667, 0.6702], ["Zr", 0.6582, 0.1342, 0.7639], ["O", 0.8262, 0.671, 0.9636], ["O", 0.4502, 0.2314, 0.8415], ["O", 0.3709, 0.3429, 0.906], ["O", 0.4282, 0.4984, 0.8528], ["O", 0.9549, 0.8417, 0.8497], ["O", 0.2869, 0.7762, 0.7261], ["O", 0.3522, 0.2515, 0.7241], ["O", 0.4957, 0.0207, 0.6707], ["O", 0.5065, 0.0612, 0.728], ["O", 0.0275, 0.2113, 0.9047], ["Zr", 0.9616, 0.3083, 0.7026], ["Ga", 0.7538, 0.0261, 0.8208], ["O", 0.1135, 0.4323, 0.785], ["Zr", 0.2449, 0.6067, 0.7561], ["Zr", 0.0284, 0.4618, 0.8858], ["O", 0.2197, 0.5618, 0.9094], ["O", 0.1769, 0.0574, 0.8864], ["Zr", 0.1486, 0.1173, 0.7028], ["O", 0.3291, 0.6767, 0.9606], ["Zr", 0.6871, 0.2076, 0.9294], ["O", 0.3984, 0.6782, 0.7963], ["O", 0.1382, 0.6983, 0.7793], ["O", 0.8559, 0.8368, 0.9046], ["O", 0.1389, 0.4682, 0.8457], ["O", 0.3239, 0.1537, 0.6705], ["Zr", 0.5792, 0.7411, 0.7721], ["Zr", 0.5365, 0.4094, 0.8718], ["O", 0.5865, 0.0319, 0.814], ["O", 0.9239, 0.626, 0.7287], ["O", 0.7984, 0.2731, 0.7332], ["O", 0.3277, 0.1633, 0.9608], ["Zr", 0.3568, 0.6276, 0.843], ["Ga", 0.4464, 0.4314, 0.7455], ["O", 0.6619, 0.8373, 0.9622], ["O", 0.5117, 0.5014, 0.6717], ["Zr", 0.9798, 0.0256, 0.8803], ["O", 0.6661, 0.0194, 0.9095], ["Zr", 0.335, 0.1165, 0.9164], ["O", 0.1768, 0.8323, 0.9605], ["O", 0.0005, 0.0224, 0.9616], ["O", 0.8473, 0.1318, 0.7841], ["Zr", 0.0924, 0.6758, 0.7007], ["Zr", 0.7793, 0.5172, 0.7612], ["Zr", 0.114, 0.8841, 0.7746], ["O", 0.2341, 0.7476, 0.8379], ["Zr", 0.0686, 0.2232, 0.7782], ["O", 0.3172, 0.3399, 0.7794], ["Ga", 0.6824, 0.5246, 0.6865], ["O", 0.4235, 0.5962, 0.7384], ["O", 0.6948, 0.5458, 0.9039], ["O", 0.8394, 0.1803, 0.9625], ["O", 0.6588, 0.3401, 0.6701], ["O", 0.0066, 0.0009, 0.6708], ["Zr", 0.8836, 0.6697, 0.8803], ["O", 0.0319, 0.6469, 0.9062], ["Zr", 0.3804, 0.2023, 0.799], ["O", 0.6187, 0.429, 0.7235], ["O", 0.7075, 0.8331, 0.8101], ["O", 0.1577, 0.8326, 0.6696], ["Ga", 0.0001, 0.1803, 0.9453], ["O", 0.1203, 0.0727, 0.7916], ["O", 0.9374, 0.5376, 0.8537], ["O", 0.8409, 0.327, 0.9015], ["O", 0.0097, 0.5015, 0.9628], ["O", 0.4814, 0.8225, 0.8633], ["O", 0.1377, 0.3029, 0.674], ["O", 0.508, 0.0076, 0.9585], ["O", 0.8531, 0.4373, 0.7919], ["O", 0.6709, 0.3287, 0.9628], ["O", 0.1719, 0.3416, 0.9627], ["Zr", 0.486, 0.8593, 0.9191], ["Zr", 0.3404, 0.4834, 0.9305], ["O", 0.9049, 0.0913, 0.8459], ["O", 0.3307, 0.6989, 0.6725], ["O", 0.8283, 0.1762, 0.6706], ["Zr", 0.4959, 0.2053, 0.7015], ["Ga", 0.1399, 0.6617, 0.9418], ["Ga", 0.8083, 0.7405, 0.8215], ["O", 0.54, 0.2335, 0.9018], ["O", 0.3065, 0.9869, 0.8008], ["O", 0.5083, 0.6749, 0.9133], ["O", 0.6323, 0.8431, 0.6735], ["Zr", 0.3939, 0.9405, 0.8466], ["O", 0.7123, 0.5753, 0.8451], ["O", 0.5048, 0.5215, 0.9622], ["O", 0.1269, 0.9562, 0.7322], ["Zr", 0.0413, 0.5475, 0.8142], ["O", 0.1033, 0.5005, 0.7229], ["O", 0.9947, 0.4914, 0.671], ["O", 0.6187, 0.5725, 0.7707], ["O", 0.565, 0.2611, 0.7744]]}, "structure_after_r2scan": {"lattice_angstrom": [[9.228, 5.328, 0.0], [-9.228, 5.328, 0.0], [0.0, 0.0, 43.286]], "sites_fractional": [["Si", 0.9989, 0.4962, 0.6329], ["Si", 0.164, 0.8312, 0.6326], ["Si", 0.9991, 0.9983, 0.6335], ["Si", 0.1627, 0.3283, 0.6348], ["Si", 0.332, 0.6702, 0.6347], ["Si", 0.331, 0.1623, 0.6319], ["Si", 0.4988, 0.499, 0.634], ["Si", 0.6619, 0.8328, 0.6348], ["Si", 0.4977, 0.9997, 0.632], ["Si", 0.6653, 0.3311, 0.6306], ["Si", 0.8343, 0.6678, 0.6328], ["Si", 0.8316, 0.1657, 0.6333], ["C", 0.1644, 0.6645, 0.6188], ["C", 0.331, 0.9972, 0.618], ["C", 0.1659, 0.1652, 0.6189], ["C", 0.3309, 0.4996, 0.6211], ["C", 0.4981, 0.8333, 0.6186], ["C", 0.4973, 0.3313, 0.6183], ["C", 0.6654, 0.6672, 0.6195], ["C", 0.8313, 0.998, 0.62], ["C", 0.6654, 0.1649, 0.6181], ["C", 0.8331, 0.4992, 0.6185], ["C", 0.9989, 0.833, 0.6184], ["C", 0.9989, 0.331, 0.6186], ["Si", 0.1664, 0.6661, 0.5752], ["Si", 0.3327, 0.9991, 0.5746], ["Si", 0.1665, 0.1666, 0.5751], ["Si", 0.3327, 0.5, 0.5761], ["Si", 0.4996, 0.8331, 0.5751], ["Si", 0.4991, 0.333, 0.5748], ["Si", 0.6664, 0.6672, 0.5755], ["Si", 0.8328, 0.9993, 0.5756], ["Si", 0.6666, 0.1661, 0.5746], ["Si", 0.8336, 0.5, 0.5748], ["Si", 0.9996, 0.8332, 0.5749], ["Si", 0.0001, 0.3329, 0.5751], ["C", 0.1667, 0.5, 0.5605], ["C", 0.3333, 0.8333, 0.5605], ["C", 0.1667, 1.0, 0.5605], ["C", 0.3333, 0.3333, 0.5605], ["C", 0.5, 0.6667, 0.5605], ["C", 0.5, 0.1667, 0.5605], ["C", 0.6667, 0.5, 0.5605], ["C", 0.8333, 0.8333, 0.5605], ["C", 0.6667, 1.0, 0.5605], ["C", 0.8333, 0.3333, 0.5605], ["C", 0.0, 0.6667, 0.5605], ["C", 0.0, 0.1667, 0.5605], ["Si", 0.1667, 0.5, 0.5168], ["Si", 0.3333, 0.8333, 0.5168], ["Si", 0.1667, 1.0, 0.5168], ["Si", 0.3333, 0.3333, 0.5168], ["Si", 0.5, 0.6667, 0.5168], ["Si", 0.5, 0.1667, 0.5168], ["Si", 0.6667, 0.5, 0.5168], ["Si", 0.8333, 0.8333, 0.5168], ["Si", 0.6667, 1.0, 0.5168], ["Si", 0.8333, 0.3333, 0.5168], ["Si", 0.0, 0.6667, 0.5168], ["Si", 0.0, 0.1667, 0.5168], ["C", 0.1667, 0.6667, 0.5022], ["C", 0.3333, 0.0, 0.5022], ["C", 0.1667, 0.1667, 0.5022], ["C", 0.3333, 0.5, 0.5022], ["C", 0.5, 0.8333, 0.5022], ["C", 0.5, 0.3333, 0.5022], ["C", 0.6667, 0.6667, 0.5022], ["C", 0.8333, 0.0, 0.5022], ["C", 0.6667, 0.1667, 0.5022], ["C", 0.8333, 0.5, 0.5022], ["C", 0.0, 0.8333, 0.5022], ["C", 0.0, 0.3333, 0.5022], ["Si", 0.1667, 0.6667, 0.4586], ["Si", 0.3333, 0.0, 0.4586], ["Si", 0.1667, 0.1667, 0.4586], ["Si", 0.3333, 0.5, 0.4586], ["Si", 0.5, 0.8333, 0.4586], ["Si", 0.5, 0.3333, 0.4586], ["Si", 0.6667, 0.6667, 0.4586], ["Si", 0.8333, 0.0, 0.4586], ["Si", 0.6667, 0.1667, 0.4586], ["Si", 0.8333, 0.5, 0.4586], ["Si", 0.0, 0.8333, 0.4586], ["Si", 0.0, 0.3333, 0.4586], ["C", 1.0, 0.5, 0.4442], ["C", 0.1667, 0.8333, 0.4442], ["C", 0.0, 0.0, 0.4442], ["C", 0.1667, 0.3333, 0.4442], ["C", 0.3333, 0.6667, 0.4442], ["C", 0.3333, 0.1667, 0.4442], ["C", 0.5, 0.5, 0.4442], ["C", 0.6667, 0.8333, 0.4442], ["C", 0.5, 1.0, 0.4442], ["C", 0.6667, 0.3333, 0.4442], ["C", 0.8333, 0.6667, 0.4442], ["C", 0.8333, 0.1667, 0.4442], ["Si", 1.0, 0.5, 0.4004], ["Si", 0.1667, 0.8333, 0.4004], ["Si", 0.0, 0.0, 0.4004], ["Si", 0.1667, 0.3333, 0.4004], ["Si", 0.3333, 0.6667, 0.4004], ["Si", 0.3333, 0.1667, 0.4004], ["Si", 0.5, 0.5, 0.4004], ["Si", 0.6667, 0.8333, 0.4004], ["Si", 0.5, 1.0, 0.4004], ["Si", 0.6667, 0.3333, 0.4004], ["Si", 0.8333, 0.6667, 0.4004], ["Si", 0.8333, 0.1667, 0.4004], ["C", 0.1667, 0.6667, 0.3859], ["C", 0.3333, 0.0, 0.3859], ["C", 0.1667, 0.1667, 0.3859], ["C", 0.3333, 0.5, 0.3859], ["C", 0.5, 0.8333, 0.3859], ["C", 0.5, 0.3333, 0.3859], ["C", 0.6667, 0.6667, 0.3859], ["C", 0.8333, 0.0, 0.3859], ["C", 0.6667, 0.1667, 0.3859], ["C", 0.8333, 0.5, 0.3859], ["C", 0.0, 0.8333, 0.3859], ["C", 0.0, 0.3333, 0.3859], ["H", 0.1667, 0.6667, 0.3611], ["H", 0.3333, 0.0, 0.3611], ["H", 0.1667, 0.1667, 0.3611], ["H", 0.3333, 0.5, 0.3611], ["H", 0.5, 0.8333, 0.3611], ["H", 0.5, 0.3333, 0.3611], ["H", 0.6667, 0.6667, 0.3611], ["H", 0.8333, 0.0, 0.3611], ["H", 0.6667, 0.1667, 0.3611], ["H", 0.8333, 0.5, 0.3611], ["H", 0.0, 0.8333, 0.3611], ["H", 0.0, 0.3333, 0.3611], ["Si", 0.0012, 0.5, 0.0004], ["Si", 0.1706, 0.8353, 0.9981], ["Si", 0.0003, 0.0017, 0.9992], ["Si", 0.168, 0.3339, 0.0015], ["Si", 0.3341, 0.6699, 0.9997], ["Si", 0.3333, 0.1661, 0.9991], ["Si", 0.5032, 0.5016, 0.0009], ["Si", 0.6666, 0.8338, 0.9997], ["Si", 0.5011, 0.0019, 0.9986], ["Si", 0.6688, 0.3343, 1.0], ["Si", 0.8356, 0.6666, 0.0011], ["Si", 0.8336, 0.1686, 0.0009], ["C", 0.1681, 0.669, 0.0142], ["C", 0.335, 0.0006, 0.0136], ["C", 0.1678, 0.1671, 0.0145], ["C", 0.335, 0.5026, 0.014], ["C", 0.5008, 0.8353, 0.0137], ["C", 0.5004, 0.3335, 0.0139], ["C", 0.6684, 0.6686, 0.015], ["C", 0.8331, 0.0004, 0.0141], ["C", 0.6664, 0.1661, 0.0144], ["C", 0.8348, 0.5001, 0.0149], ["C", 0.004, 0.836, 0.0132], ["C", 0.0011, 0.3335, 0.0151], ["Si", 0.1669, 0.6675, 0.0579], ["Si", 0.3335, 0.9997, 0.0576], ["Si", 0.1668, 0.1663, 0.058], ["Si", 0.3335, 0.5005, 0.0581], ["Si", 0.5, 0.8339, 0.0578], ["Si", 0.4999, 0.3331, 0.0578], ["Si", 0.6669, 0.667, 0.0583], ["Si", 0.8331, 0.9998, 0.0579], ["Si", 0.6662, 0.166, 0.058], ["Si", 0.8334, 0.4998, 0.0582], ["Si", 0.0014, 0.8342, 0.0576], ["Si", 0.9999, 0.3331, 0.0584], ["C", 0.1667, 0.5, 0.0726], ["C", 0.3333, 0.8333, 0.0726], ["C", 0.1667, 1.0, 0.0726], ["C", 0.3333, 0.3333, 0.0726], ["C", 0.5, 0.6667, 0.0726], ["C", 0.5, 0.1667, 0.0726], ["C", 0.6667, 0.5, 0.0726], ["C", 0.8333, 0.8333, 0.0726], ["C", 0.6667, 1.0, 0.0726], ["C", 0.8333, 0.3333, 0.0726], ["C", 0.0, 0.6667, 0.0726], ["C", 0.0, 0.1667, 0.0726], ["Si", 0.1667, 0.5, 0.1163], ["Si", 0.3333, 0.8333, 0.1163], ["Si", 0.1667, 1.0, 0.1163], ["Si", 0.3333, 0.3333, 0.1163], ["Si", 0.5, 0.6667, 0.1163], ["Si", 0.5, 0.1667, 0.1163], ["Si", 0.6667, 0.5, 0.1163], ["Si", 0.8333, 0.8333, 0.1163], ["Si", 0.6667, 1.0, 0.1163], ["Si", 0.8333, 0.3333, 0.1163], ["Si", 0.0, 0.6667, 0.1163], ["Si", 0.0, 0.1667, 0.1163], ["C", 0.1667, 0.6667, 0.1309], ["C", 0.3333, 0.0, 0.1309], ["C", 0.1667, 0.1667, 0.1309], ["C", 0.3333, 0.5, 0.1309], ["C", 0.5, 0.8333, 0.1309], ["C", 0.5, 0.3333, 0.1309], ["C", 0.6667, 0.6667, 0.1309], ["C", 0.8333, 0.0, 0.1309], ["C", 0.6667, 0.1667, 0.1309], ["C", 0.8333, 0.5, 0.1309], ["C", 0.0, 0.8333, 0.1309], ["C", 0.0, 0.3333, 0.1309], ["Si", 0.1667, 0.6667, 0.1745], ["Si", 0.3333, 0.0, 0.1745], ["Si", 0.1667, 0.1667, 0.1745], ["Si", 0.3333, 0.5, 0.1745], ["Si", 0.5, 0.8333, 0.1745], ["Si", 0.5, 0.3333, 0.1745], ["Si", 0.6667, 0.6667, 0.1745], ["Si", 0.8333, 0.0, 0.1745], ["Si", 0.6667, 0.1667, 0.1745], ["Si", 0.8333, 0.5, 0.1745], ["Si", 0.0, 0.8333, 0.1745], ["Si", 0.0, 0.3333, 0.1745], ["C", 1.0, 0.5, 0.1889], ["C", 0.1667, 0.8333, 0.1889], ["C", 0.0, 0.0, 0.1889], ["C", 0.1667, 0.3333, 0.1889], ["C", 0.3333, 0.6667, 0.1889], ["C", 0.3333, 0.1667, 0.1889], ["C", 0.5, 0.5, 0.1889], ["C", 0.6667, 0.8333, 0.1889], ["C", 0.5, 1.0, 0.1889], ["C", 0.6667, 0.3333, 0.1889], ["C", 0.8333, 0.6667, 0.1889], ["C", 0.8333, 0.1667, 0.1889], ["Si", 1.0, 0.5, 0.2327], ["Si", 0.1667, 0.8333, 0.2327], ["Si", 0.0, 0.0, 0.2327], ["Si", 0.1667, 0.3333, 0.2327], ["Si", 0.3333, 0.6667, 0.2327], ["Si", 0.3333, 0.1667, 0.2327], ["Si", 0.5, 0.5, 0.2327], ["Si", 0.6667, 0.8333, 0.2327], ["Si", 0.5, 1.0, 0.2327], ["Si", 0.6667, 0.3333, 0.2327], ["Si", 0.8333, 0.6667, 0.2327], ["Si", 0.8333, 0.1667, 0.2327], ["C", 0.1667, 0.6667, 0.2472], ["C", 0.3333, 0.0, 0.2472], ["C", 0.1667, 0.1667, 0.2472], ["C", 0.3333, 0.5, 0.2472], ["C", 0.5, 0.8333, 0.2472], ["C", 0.5, 0.3333, 0.2472], ["C", 0.6667, 0.6667, 0.2472], ["C", 0.8333, 0.0, 0.2472], ["C", 0.6667, 0.1667, 0.2472], ["C", 0.8333, 0.5, 0.2472], ["C", 0.0, 0.8333, 0.2472], ["C", 0.0, 0.3333, 0.2472], ["H", 0.1667, 0.6667, 0.272], ["H", 0.3333, 0.0, 0.272], ["H", 0.1667, 0.1667, 0.272], ["H", 0.3333, 0.5, 0.272], ["H", 0.5, 0.8333, 0.272], ["H", 0.5, 0.3333, 0.272], ["H", 0.6667, 0.6667, 0.272], ["H", 0.8333, 0.0, 0.272], ["H", 0.6667, 0.1667, 0.272], ["H", 0.8333, 0.5, 0.272], ["H", 0.0, 0.8333, 0.272], ["H", 0.0, 0.3333, 0.272], ["Zr", 0.6951, 0.6754, 0.9347], ["Zr", 0.5051, 0.8598, 0.7014], ["O", 0.0694, 0.1816, 0.7306], ["O", 0.9311, 0.6954, 0.7897], ["O", 0.3704, 0.8919, 0.8989], ["O", 0.6264, 0.8814, 0.744], ["O", 0.8378, 0.662, 0.6708], ["Zr", 0.6839, 0.1173, 0.7643], ["O", 0.83, 0.6663, 0.9638], ["O", 0.4616, 0.1965, 0.8427], ["O", 0.3725, 0.3508, 0.9024], ["O", 0.4444, 0.4671, 0.8468], ["O", 0.9621, 0.8174, 0.852], ["O", 0.3123, 0.7623, 0.7278], ["O", 0.3643, 0.2168, 0.7259], ["O", 0.4984, 0.0114, 0.6705], ["O", 0.537, 0.0508, 0.7272], ["O", 0.0176, 0.1962, 0.9037], ["Zr", 0.9836, 0.3001, 0.7014], ["Ga", 0.7745, 0.998, 0.8193], ["O", 0.138, 0.4082, 0.7843], ["Zr", 0.2672, 0.5825, 0.7558], ["Zr", 0.0312, 0.4316, 0.8855], ["O", 0.2075, 0.5309, 0.9123], ["O", 0.1759, 0.027, 0.895], ["Zr", 0.1586, 0.0795, 0.7041], ["O", 0.3321, 0.6755, 0.9609], ["Zr", 0.688, 0.2057, 0.9292], ["O", 0.4232, 0.655, 0.7951], ["O", 0.1643, 0.6732, 0.7799], ["O", 0.8508, 0.8121, 0.905], ["O", 0.1525, 0.4451, 0.8463], ["O", 0.3313, 0.148, 0.6706], ["Zr", 0.6023, 0.716, 0.7704], ["Zr", 0.5309, 0.3752, 0.8731], ["O", 0.6141, 0.0166, 0.8116], ["O", 0.9485, 0.6083, 0.73], ["O", 0.8233, 0.2713, 0.735], ["O", 0.3255, 0.1539, 0.9616], ["Zr", 0.3773, 0.6032, 0.8413], ["Ga", 0.4674, 0.4034, 0.747], ["O", 0.6557, 0.824, 0.9615], ["O", 0.511, 0.4945, 0.6716], ["Zr", 0.9844, 0.9997, 0.8824], ["O", 0.6749, 0.0179, 0.9112], ["Zr", 0.3184, 0.0362, 0.9245], ["O", 0.1866, 0.8337, 0.9591], ["O", 0.9974, 0.0138, 0.9615], ["O", 0.8716, 0.107, 0.7829], ["Zr", 0.1201, 0.6721, 0.7014], ["Zr", 0.8002, 0.4825, 0.7602], ["Zr", 0.1344, 0.8533, 0.775], ["O", 0.259, 0.7251, 0.8378], ["Zr", 0.0907, 0.1991, 0.777], ["O", 0.3399, 0.3141, 0.7803], ["Ga", 0.6785, 0.5118, 0.6862], ["O", 0.4421, 0.5642, 0.7387], ["O", 0.6899, 0.5198, 0.9051], ["O", 0.8399, 0.1768, 0.9623], ["O", 0.6607, 0.3329, 0.6692], ["O", 0.0119, 0.9998, 0.6713], ["Zr", 0.8843, 0.6397, 0.8812], ["O", 0.0389, 0.63, 0.906], ["Zr", 0.4004, 0.1746, 0.7996], ["O", 0.6298, 0.4091, 0.7227], ["O", 0.7368, 0.8098, 0.8073], ["O", 0.159, 0.8271, 0.6704], ["Ga", 0.9977, 0.171, 0.9449], ["O", 0.1409, 0.0448, 0.7898], ["O", 0.9598, 0.5258, 0.8531], ["O", 0.8287, 0.3303, 0.899], ["O", 0.0108, 0.5005, 0.9632], ["O", 0.5177, 0.806, 0.856], ["O", 0.1435, 0.3066, 0.6724], ["O", 0.5031, 0.0026, 0.9596], ["O", 0.8713, 0.4044, 0.7923], ["O", 0.6735, 0.3264, 0.9629], ["O", 0.1682, 0.3307, 0.9627], ["Zr", 0.508, 0.8494, 0.9257], ["Zr", 0.3395, 0.4659, 0.9311], ["O", 0.9209, 0.065, 0.846], ["O", 0.3334, 0.6965, 0.6724], ["O", 0.832, 0.1752, 0.6709], ["Zr", 0.5097, 0.1873, 0.7006], ["Ga", 0.1475, 0.6506, 0.941], ["Ga", 0.8242, 0.7085, 0.8219], ["O", 0.5106, 0.1903, 0.9064], ["O", 0.3275, 0.9594, 0.8007], ["O", 0.5079, 0.6619, 0.913], ["O", 0.641, 0.8368, 0.6725], ["Zr", 0.419, 0.9149, 0.846], ["O", 0.7238, 0.5452, 0.8463], ["O", 0.5057, 0.5102, 0.9627], ["O", 0.1407, 0.9162, 0.731], ["Zr", 0.0577, 0.5234, 0.8141], ["O", 0.1259, 0.489, 0.7219], ["O", 0.0046, 0.4902, 0.6714], ["O", 0.6489, 0.5511, 0.7707], ["O", 0.5858, 0.2402, 0.7749]]}, "definitions": "The barrier for holes is the channel's valence edge less the insulator's, and that for electrons is the insulator's conduction edge less the channel's. By our own rule, the glass's valence edge passes over one filled level for every 20 anions, which in oxides usually puts it 0.2 to 0.7 eV under the highest, and with nitrogen can put it further. Its conduction edge passes over up to as many empty levels that are spread over fewer than ten atoms.", "run_times": ["r²SCAN and HSE06 on the channel's crystal (8 atoms): 8 s on 16 vCPUs (Intel Xeon).", "melt, quench and vibrations of the glass with PET-MAD, 6 runs (116 atoms): 1,118 to 2,377 s each on 4 vCPUs (AMD EPYC, Intel Xeon).", "r²SCAN relaxation of the glass in the DFT code, 6 runs (116 atoms): 289 to 874 s each on 16 vCPUs (AMD EPYC, Intel Xeon).", "levels of the glass in the DFT code, once with HSE06 and twice with dielectric-dependent PBE0, 6 runs (116 atoms): 383 to 644 s each on 16 vCPUs (AMD EPYC, Intel Xeon).", "melt and quench of the insulator on the channel with PET-MAD, 10 runs (267 atoms): 562 to 1,664 s each on 16 vCPUs (AMD EPYC, Intel Xeon).", "r²SCAN relaxation of the stack in the DFT code, 10 runs (363 atoms): 187 to 596 s each on 16 vCPUs (AMD EPYC, Intel Xeon)."]}